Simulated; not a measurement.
{"material": "amorphous La₆₆Hf₂₂Ba₁₂ oxide", "family": "amorphous high-κ oxides", "design": {"base": "La", "second": "Hf", "second_percent": 22, "third": "Ba", "third_percent": 12, "fourth": null, "fourth_percent": 0, "nitrogen": 0}, "nominal_atomic_percent": {"Ba": 4.71, "Hf": 8.63, "La": 25.88, "O": 60.78}, "method": "One cell of this glass, which learned potentials quenched from the melt and DFT then relaxed. One cell's values scatter about the glass's. Springs kept the hot anions from pairing. So fast a quench leaves more disorder than a real glass has, and the composition may really crystallise or unmix. VASP then calculated the cells in r²SCAN+rVV10 at one k-point, without spin. A cell counts as relaxed if no force is over 0.15 eV/Å. A learned potential proposes how the ions follow a strain or a field, and directions in which it slides are pinned. That can leave one cell's modulus a fifth too high. The moduli are Voigt's averages, an upper bound. Neighbours are counted within 1.32 times the cation's usual distance to its three nearest anions, and their means are over the cations. The mean bond length averages each kind of bond's median. The formation energy is from the elements' crystals and molecules, whose runs had their own cutoff and k-meshes, with no correction. The electrons' responses are plain r²SCAN's. The spectrum is of independent electrons on a finer mesh, with the empty bands raised by HSE06's shift. Tauc's line is fitted where α is 30,000 to 200,000 per cm, and no gap is given where it ends well below the cells' lowest transitions. The index is at 633 nm, from ε∞ in a finite field, with that spectrum's dispersion.", "check_against_measurements": {"summary": "Against measurements on dense films and bulk glasses of oxides and oxynitrides, this method's mean error, and its root-mean-square error in a change, were: density 1% low and 5% (45 cases); Young's modulus 18% low and 21% (29 cases); index 1% high and 3% (34 cases); dielectric constant κ 3% low and 37% (76 cases); Tauc gap 13% low and 23% (31 cases, and 1 with no value). Over amorphous materials of all sorts, they were 1% high and 2% for 50 bond lengths, and 1% high and 13% for 53 coordination numbers. No formation energy or thermal conductivity was compared.", "properties": {"density": {"bar": "met", "least_change_taken_as_resolved": "12%"}, "Young's modulus": {"bar": "missed, with an error in a change of 21% (23% among films), against a bar of 11% and 64% for predicting no change", "least_change_taken_as_resolved": "26%"}, "refractive index": {"bar": "missed, with an error in a change of 4.1% among films, against a bar of 3.5% and 19% for predicting no change", "least_change_taken_as_resolved": "7%"}, "dielectric constant κ": {"bar": "missed, with an error in a change of 37% (45% among films), against a bar of 15% and 90% for predicting no change", "least_change_taken_as_resolved": "57%"}, "Tauc gap": {"bar": "missed, with an error in a change of 23%, against a bar of 9% and 39% for predicting no change", "least_change_taken_as_resolved": "26%"}, "mean bond length": {"bar": "missed, with an error in a change of 2.7% among films, against a bar of 2% and 22% for predicting no change", "least_change_taken_as_resolved": "4%"}, "mean coordination number": {"bar": "missed, with an error in a change of 13% (15% among films), against a bar of 10% and 69% for predicting no change", "least_change_taken_as_resolved": "17%"}}}, "known_limit": "In the comparison with measurements, five of nine films with much La or Zr had a calculated κ of 1.6 to 1.8 times the measured one, though two of LaLuO₃ had a third too little. So a rise in κ that comes from adding either may not be real.", "atoms_in_the_cell": {"Ba": 5, "Hf": 9, "La": 26, "O": 62}, "density_g_per_cm3": 6.697, "youngs_modulus_gpa": 68.212, "mean_coordination": 6.2, "mean_bond_length_angstrom": 2.417, "formation_energy_ev_per_atom": -3.626, "static_dielectric_constant": 22.319, "refractive_index": 2.04, "tauc_gap_ev": 4.968, "bulk_modulus_gpa": 77.859, "shear_modulus_gpa": 25.189, "electronic_dielectric_constant": 4.039, "hse06_gap_between_levels_at_gamma_ev": 4.694, "failures": [], "structure_from_the_learned_potential": {"cubic_cell_side_angstrom": 11.97, "positions_angstrom": {"Ba": [[8.865, 3.347, 4.857], [4.99, 2.934, 2.614], [5.566, 5.846, 4.321], [4.388, 4.142, 7.314], [0.93, 5.72, 5.751]], "Hf": [[2.128, 5.118, 2.846], [11.956, 0.386, 10.91], [10.583, 8.373, 8.111], [9.73, 4.573, 7.966], [1.308, 10.198, 8.642], [8.124, 5.006, 1.768], [3.901, 6.178, 0.397], [6.03, 1.375, 5.792], [6.263, 4.892, 10.609]], "La": [[7.243, 10.617, 7.335], [10.529, 0.208, 6.861], [5.928, 11.785, 0.375], [11.023, 6.36, 2.294], [10.313, 10.851, 2.494], [2.578, 11.82, 1.1], [9.449, 6.203, 10.863], [3.425, 3.008, 11.034], [9.099, 2.087, 0.872], [4.066, 8.478, 6.8], [3.257, 11.689, 5.001], [0.037, 3.967, 11.723], [0.287, 9.249, 4.975], [7.298, 6.931, 8.064], [7.076, 8.217, 1.412], [4.071, 0.364, 8.522], [2.06, 6.548, 9.435], [6.52, 10.706, 3.794], [0.6, 2.688, 8.356], [7.772, 2.069, 9.21], [3.046, 8.615, 2.489], [0.314, 8.762, 11.673], [4.888, 8.845, 10.421], [8.99, 7.439, 5.01], [0.285, 1.867, 3.866], [8.856, 10.635, 10.746]], "O": [[8.868, 11.69, 8.674], [2.459, 11.09, 7.265], [2.988, 8.957, 8.834], [7.748, 4.608, 8.991], [0.352, 4.192, 3.194], [5.499, 3.213, 9.702], [6.854, 9.764, 11.464], [4.899, 7.926, 0.636], [7.805, 4.346, 11.78], [4.492, 10.551, 2.192], [9.803, 6.595, 8.554], [0.113, 1.759, 6.16], [1.338, 10.691, 10.625], [5.021, 4.455, 0.236], [6.986, 6.82, 10.425], [10.685, 1.887, 11.102], [7.732, 0.859, 11.296], [11.181, 7.614, 6.233], [3.736, 6.371, 2.45], [10.506, 8.55, 3.482], [11.295, 11.312, 4.63], [4.482, 11.232, 10.668], [10.566, 4.328, 9.851], [2.767, 6.366, 7.285], [0.078, 0.306, 8.901], [1.385, 1.522, 11.75], [10.872, 11.037, 0.068], [8.033, 10.836, 1.949], [7.659, 3.178, 2.484], [6.324, 3.272, 5.499], [2.379, 4.615, 0.898], [10.454, 1.219, 2.552], [10.0, 8.764, 10.109], [4.096, 1.449, 6.362], [5.549, 6.643, 6.667], [9.406, 2.562, 7.555], [11.66, 10.063, 7.316], [5.248, 10.625, 5.928], [9.119, 5.575, 3.517], [6.312, 0.877, 7.822], [11.612, 6.487, 0.002], [2.402, 7.47, 11.729], [7.025, 8.395, 3.929], [2.828, 2.169, 8.863], [1.213, 6.895, 3.295], [8.691, 5.48, 6.387], [2.112, 0.734, 3.165], [1.569, 4.3, 9.979], [8.787, 8.808, 7.124], [0.454, 8.334, 9.139], [8.946, 6.928, 1.082], [3.195, 4.328, 4.272], [5.927, 8.968, 8.323], [11.571, 4.416, 7.234], [4.24, 1.451, 0.707], [5.335, 0.773, 3.996], [6.509, 6.041, 2.033], [7.747, 0.167, 5.458], [4.338, 6.02, 10.264], [2.711, 9.252, 4.782], [1.214, 9.8, 1.692], [10.105, 4.306, 1.121]]}}, "structure_relaxed_by_dft": {"cubic_cell_side_angstrom": 11.958, "positions_angstrom": {"Ba": [[8.887, 3.329, 4.844], [4.996, 2.944, 2.615], [5.63, 5.82, 4.35], [4.323, 4.099, 7.261], [0.922, 5.718, 5.743]], "Hf": [[2.158, 5.115, 2.858], [11.928, 0.384, 10.884], [10.566, 8.365, 8.107], [9.693, 4.575, 7.945], [1.292, 10.193, 8.638], [8.132, 5.002, 1.756], [3.92, 6.158, 0.411], [6.049, 1.368, 5.782], [6.267, 4.875, 10.593]], "La": [[7.225, 10.61, 7.344], [10.494, 0.204, 6.841], [5.906, 11.774, 0.408], [11.033, 6.343, 2.3], [10.321, 10.839, 2.494], [2.562, 11.825, 1.06], [9.453, 6.183, 10.844], [3.435, 3.008, 11.003], [9.08, 2.073, 0.877], [4.048, 8.482, 6.798], [3.268, 11.682, 4.964], [0.05, 3.947, 11.733], [0.299, 9.244, 4.973], [7.273, 6.939, 8.068], [7.081, 8.214, 1.41], [4.043, 0.361, 8.5], [2.063, 6.533, 9.437], [6.537, 10.694, 3.8], [0.546, 2.711, 8.363], [7.776, 2.059, 9.213], [3.053, 8.601, 2.473], [0.329, 8.751, 11.668], [4.847, 8.863, 10.439], [8.984, 7.434, 5.003], [0.28, 1.878, 3.868], [8.837, 10.623, 10.749]], "O": [[8.845, 11.69, 8.693], [2.449, 11.055, 7.236], [2.973, 8.955, 8.835], [7.749, 4.608, 8.985], [0.355, 4.214, 3.163], [5.496, 3.204, 9.678], [6.83, 9.772, 11.448], [4.902, 7.919, 0.663], [7.808, 4.314, 11.761], [4.496, 10.55, 2.218], [9.783, 6.584, 8.531], [0.073, 1.753, 6.149], [1.341, 10.704, 10.624], [5.043, 4.438, 0.244], [6.989, 6.802, 10.439], [10.658, 1.887, 11.069], [7.701, 0.858, 11.298], [11.172, 7.605, 6.228], [3.764, 6.343, 2.467], [10.509, 8.547, 3.461], [11.272, 11.292, 4.624], [4.439, 11.237, 10.684], [10.581, 4.312, 9.805], [2.741, 6.359, 7.289], [0.067, 0.299, 8.881], [1.366, 1.538, 11.706], [10.856, 11.031, 0.07], [8.032, 10.818, 1.931], [7.656, 3.176, 2.487], [6.337, 3.265, 5.479], [2.395, 4.616, 0.898], [10.466, 1.226, 2.534], [9.978, 8.743, 10.104], [4.109, 1.45, 6.332], [5.534, 6.669, 6.661], [9.385, 2.554, 7.542], [11.632, 10.049, 7.319], [5.258, 10.618, 5.911], [9.117, 5.559, 3.52], [6.295, 0.871, 7.823], [11.619, 6.468, 0.002], [2.425, 7.486, 11.74], [7.037, 8.393, 3.93], [2.809, 2.178, 8.816], [1.234, 6.891, 3.28], [8.647, 5.487, 6.368], [2.092, 0.735, 3.148], [1.571, 4.293, 9.98], [8.768, 8.798, 7.133], [0.451, 8.332, 9.145], [8.942, 6.915, 1.081], [3.194, 4.325, 4.317], [5.906, 8.979, 8.338], [11.53, 4.408, 7.18], [4.226, 1.465, 0.714], [5.361, 0.782, 3.979], [6.504, 6.027, 2.034], [7.77, 0.156, 5.464], [4.331, 5.994, 10.271], [2.715, 9.234, 4.769], [1.215, 9.802, 1.689], [10.092, 4.295, 1.117]]}}, "run_times": ["melt and quench on the learned potential PET-MAD-S 1.6 (with VASP's single points, to correct its pressure), 6 runs (99 to 102 atoms): 7,692 to 18,655 s each on 4 vCPUs (AMD EPYC).", "r²SCAN+rVV10 relaxation in VASP, 6 runs (99 to 102 atoms): 883 to 12,701 s each on 16 vCPUs (AMD EPYC, Intel Xeon).", "r²SCAN response to a field in VASP, 4 runs (99 to 102 atoms): 2,644 to 4,898 s each on 16 vCPUs (AMD EPYC, Intel Xeon).", "r²SCAN+rVV10 force constants in VASP, 4 runs (99 to 102 atoms): 1,084 to 2,257 s each on 16 vCPUs (AMD EPYC).", "r²SCAN+rVV10 elastic constants in VASP, 6 runs (99 to 102 atoms): 2,524 to 5,845 s each on 16 vCPUs (AMD EPYC, Intel Xeon).", "HSE06 levels in VASP, 4 runs (99 to 102 atoms): 401 to 592 s each on 16 vCPUs (AMD EPYC, Intel Xeon).", "r²SCAN optical spectrum in VASP, 4 runs (99 to 102 atoms): 1,202 to 2,177 s each on 16 vCPUs (AMD EPYC, Intel Xeon)."]}